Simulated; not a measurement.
{"formula": "Ag3Sb", "space_group": "Pmmn", "property": "Seebeck coefficient against doping and temperature", "of": {"carriers": "holes"}, "method": {"name": "Boltzmann equation at a constant relaxation time, on HSE06's bands with spin–orbit coupling, as our own script fitted them to its levels and r²SCAN's", "program": "The DFT code and BoltzTraP2 26.3.1", "known_error": "In our tests on five undoped semimetals at 300 K, it had the wrong sign in two, and missed the measured coefficients by 8 to 79 μV/K, while it gave another, Fe₂VAl, a false gap of about 1 eV. In later tests with the DFT code on ScAs and WSi₂, whose bands overlap by over 1 eV, it had the right signs, and missed their small coefficients by up to 7 μV/K. Our only test on a doped crystal whose bands overlap by over 0.1 eV in r²SCAN was Cu₃SbSe₄, which is really a semiconductor, and there it missed measured coefficients by up to 370 μV/K."}, "notes": ["Each mass is that of one parabolic band with as many holes and the same conductivity or Seebeck coefficient. Those are of the holes alone, and count the undoped crystal's own among them.", "The values without an axis are for grains of all orientations side by side.", "While one sign of carrier conducts, the coefficient depends on how the relaxation time changes with energy, and not on its length. The second set of values has scattering in proportion to the density of states, which in doped crystals missed measurements by more, nearly always falling short, and sometimes had the wrong sign. Among undoped semimetals it had the measured sign in CoSi, NbP, NbAs, TaAs and ScAs, but on r²SCAN's bands not in Fe₂VAl.", "Doping only moves the Fermi level in the static crystal's bands, which is crude at 10²¹ per cm³. Phonon drag and polarons are left out, and whether the crystal can be so doped or so heated isn't calculated."], "caution": "Some of these results are doubtful; see the notes after them.", "structure": {"origin_choice": 2, "cell": {"a": 4.873, "b": 5.999, "c": 5.326}, "sites": [["Ag", "2a", 0.25, 0.25, 0.1734], ["Ag", "4e", 0.25, 0.0016, 0.6537], ["Sb", "2b", 0.25, 0.75, 0.1713]], "relaxed_in": "r²SCAN", "starting_structure": "a measured one from the Crystallography Open Database"}, "values": {"seebeck_coefficient_microvolt_per_K": null}, "ground_state": {"method": "r²SCAN", "program": "dft", "energy_above_hull_meV_per_atom": 44, "magnetic_order": "none"}, "notes_on_the_results": {"notes": ["The interpolation misses further points by about 14 meV, which is more than our check allows. So the figures are only a guide, and aren't counted as this crystal's values.", "The bands are r²SCAN's, corrected by a fit to HSE06's own levels at 54 k-points. Near the edges the fit misses a point that is left out of it by about 7 meV, on average.", "The bands have an overlap of 0.66 eV, against an overlap of 0.65 eV in r²SCAN with spin–orbit coupling. A narrow gap or an overlap can change much with the method, and these results with it. HSE06 was made self-consistent on a thin k-mesh, which can widen a narrow gap by about 0.05 eV.", "Within 0.3 eV of their top, the valence bands have maxima at a point near k = (0, 0.18, 0.24) (4 valleys) and at a point near k = (0.07, 0.37, 0.31) (8 valleys, 0.20 eV lower). Here k is in the reciprocal axes of the conventional cell. Valleys with a barrier of under 15 meV between them count as one.", "BoltzTraP2 interpolated the bands from 814 k-points that symmetry leaves distinct, and misses further points in and around the overlap by about 14 meV.", "If the real crystal has a gap, even HSE06 may leave it too narrow or closed, since the structure was relaxed without one, which can move the bonds that set it.", "The undoped crystal's own electrons and holes change the coefficient by 10 μV/K or more up to 10²¹ per cm³ at 300 K, up to 10²¹ at 600 K and up to 10²¹ at 900 K, and the second set's often at heavier doping and lower temperature too. Those values hang on the overlap, and on giving electrons and holes the same relaxation time.", "The undoped values hang on the overlap, and the coefficient above all on the assumption that electrons and holes have the same relaxation time.", "The highest power factor is sought among the dopings of 10¹⁷ to 10²¹ per cm³ that give the coefficient the carriers' own sign, and leave the Fermi level within 0.5 eV of the overlap. At 300, 600 and 900 K it is still rising at one of those limits. At 300, 600 and 900 K its coefficient is under 100 μV/K in size, so the carriers' own conduction of heat would leave a poor thermoelectric."]}, "run_times": {"this_property": ["r²SCAN+SOC single point with band energies, 14 runs (8 atoms, 336 k-points): from 20 s (bands at 12 k-points) to 47 s (bands at 84 k-points) on 16 vCPUs (AMD EPYC), summing to 7.5 min.", "Gaussian-process model of a hybrid's correction to the bands, 4 runs: 1 to 3 s each on 4 vCPUs, summing to 9 s.", "HSE06+SOC single point with band energies, 4 runs (8 atoms, 36 k-points, light settings): from 6.2 min to 9.1 min (both of those: bands at 9 k-points) on 16 vCPUs (AMD EPYC), summing to 30 min.", "BoltzTraP2, band interpolation and Boltzmann transport (8 atoms, 7 bands, 814 irreducible k-points): 22 s on 4 vCPUs (Intel Xeon).", "BoltzTraP2, band interpolation and search for valleys (8 atoms, 7 bands, 814 irreducible k-points): 19 s on 4 vCPUs (Intel Xeon).", "Together these used 9.9 vCPU-hours."]}}